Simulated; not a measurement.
{"formula": "HfSiO4", "space_group": "I4_1/amd", "property": "point defect", "of": {"defect": "P on Si's site"}, "method": {"name": "r²SCAN supercell at one k-point, searched from several starting structures in PBEsol, corrected for its size, and set against HSE06's band edges, with the energies of the states that are stable or nearly so from a larger supercell of 252 atoms", "program": "VASP 6.6.1, with our DFT code for the band edges and the permittivity, and pydefect 0.10.1 for the correction", "known_error": "Twenty donors' levels were 0.15 eV from measured ones on average, but the seven deeper than 0.1 eV were 0.4 off and the worst 1.4; formation energies were 0.5 eV off for Schottky and Frenkel pairs, nearly all in halides, and a like calculation of neutral oxygen vacancies was 0.8 eV off; those tests had no larger supercell."}, "notes": ["The remaining notes are on the crystal's structure and ground state.", "The gap in r²SCAN is typically 20 to 30% too narrow, by our tests."], "caution": "Some of these results are doubtful; see the notes after them.", "structure": {"origin_choice": 2, "cell": {"a": 6.582, "c": 5.971}, "sites": [["Hf", "4a", 0, 0.75, 0.125], ["Si", "4b", 0, 0.25, 0.375], ["O", "16h", 0, 0.0654, 0.1949]], "relaxed_in": "r²SCAN", "starting_structure": "a measured one from the Crystallography Open Database"}, "values": {"host_band_gap_eV": 7.24, "stable_charges": [1, -1], "further_charges_may_be_stable": true, "transition_levels": [{"charges": "+1/-1", "above_valence_band_eV": 5.62, "below_conduction_band_eV": 1.62}], "formation_energy_with_fermi_level_at_valence_band_top_eV": {"+1": -3.89, "-1": 7.35}, "formation_energy_with_fermi_level_in_mid_gap_eV": -0.27, "growth_for_these_energies": {"favours_the_defect": "most", "chemical_potentials_from_elements_at_0_K_eV": {"P": 0.0, "Si": -2.2}, "in_equilibrium_with": ["elemental P", "solid HfO₂ from the Materials Project", "solid Hf₂O(PO₄)₂ from the Materials Project"]}}, "ground_state": {"method": "r²SCAN", "program": "our DFT code", "energy_above_hull_meV_per_atom": 0, "magnetic_order": "none"}, "notes_on_the_results": {"notes": ["Charges from +1 to −3 were calculated, in a supercell of 96 atoms whose images lie 11.1 Å apart. There, at one mean-value k-point, away from Γ, VASP relaxed 16 defect structures with PBEsol, and then, with r²SCAN, the best at each charge that the defect held. A relaxation stops, often at its first step in the second functional, once it is predicted to gain under 4 meV more in the first or 8 meV in the second, and that gain is counted. One that runs out of steps may have up to 50 meV left. The size correction (after Kumagai and Oba) uses a static permittivity of 11.6.", "Aligned by the mean electrostatic potential, HSE06's valence-band top lies 0.81 eV below r²SCAN's, and its conduction-band bottom 0.50 eV above r²SCAN's, whose gap is 5.94 eV with the supercell's settings. These values leave out spin–orbit coupling, which hardly changes the ground state's gap. Unless it is said below, a deep level stays put while those edges move, so its depth changes by that edge's shift.", "With r²SCAN, VASP also relaxed the states that are stable or nearly so in a larger supercell, of 252 atoms whose images lie 14.5 Å apart, and corrected them likewise. That changed their energies by 0.00 eV at +1, −0.01 eV at 0, −0.02 eV at 0 with the electron trapped, +0.01 eV at −1, +0.07 eV at −2 and +0.06 eV at −3. The results include those changes, while the structures, the relaxation that follows a capture and any other state's energy are the first cell's. Counting from the valence-band top, the first cell alone gave (+1/−1) at 5.61 eV; (−1/−3) at 6.73 eV. Not all of that is settled.", "The level (+1/−1) takes more than one electron at once (negative U), and there the charge 0 lies 0.41 eV higher with its electron self-trapped (and its self-interaction taken out).", "At a charge of +1, it has 4 O at 1.54 Å, where Si had 4 O at 1.62 Å. At a charge of −1, it has 3 O at 1.56 to 1.59 Å, where Si had 4 O at 1.62 Å (of which 1 O is now 2.82 Å away), and lies 1.1 Å off the site. At a charge of −3, it has 3 O at 1.70 to 2.02 Å, where Si had 4 O at 1.62 Å (of which 1 O is now 2.59 Å away), and lies 0.9 Å off the site.", "The following capture's numbers are only for information, and aren't settled, since one of its two states is never stable. At a charge of 0 the defect can capture a hole from the valence-band top, which frees 6.03 eV. The atoms then move, by 3.4 amu^½ Å in mass-weighted distance, and give 3.04 eV to phonons, so the emission peaks at 3.00 eV. Of that relaxation, 0.37 eV is the correction for the cell's size, mostly for the ions' polarisation beyond it. The motion and its forces are only those within the cell. By the forces that set off that motion, the phonons' mean energy is 64 meV, and so the Huang–Rhys factor is 48. That makes the band 1.04 eV wide at half its height in the cold, and 1.13 eV at 300 K. The two states' parabolas cross 0.74 eV up, which is the classical barrier to capture without light. Any error in HSE06's gap passes into these energies. This capture is at the level (+1/0), 6.03 eV above the valence-band top and 1.21 eV below the conduction-band bottom. That isn't among the levels above, since the state at a charge of 0 misses being stable by 0.41 eV where it comes nearest. In that state the electron traps itself. 32% of its orbital is on one P, with 45% in all on two O nearby. The P's 4 bonds to O, of 1.54 Å, lengthen by between 0.06 and 0.15 Å. The P moves 0.25 Å relative to those neighbours.", "At a charge of −3, but for the move of the conduction-band bottom to HSE06's, electrons are bound hardly more deeply than in the perfect crystal, if at all, and may lie on the host. So that charge isn't counted. Whether a charge more negative than −1 is stable isn't known, since that turns on an energy that this method can't give.", "These numbers aren't settled, and are only for information. With the Fermi level at the valence-band top, the formation energy came out at 14.40 eV at a charge of −2 and 20.87 eV at −3. Counted from the valence-band top, the runs put the level (−1/−3) at 6.76 eV.", "With the Fermi level at the valence-band top, the formation energy is 2.14 eV at a charge of 0. By these runs that charge is never stable.", "O₂ is taken as no richer than at 1000 K and 1 bar, and all else is at 0 K. With the Fermi level less than 3.89 eV above the valence-band top its energy is below zero, so it would form until it had pushed the Fermi level back.", "Only the nearest neighbours are listed, so longer bonds may be left out. HSE06 often makes so wide a gap too narrow, by a few tenths of an eV or, in the widest, by over 2 eV, so levels may lie further from one edge or both than is given, and one just inside the true gap may be missed. The edges' error also passes into the formation energies of charged states, and of those with a shallow or localised carrier."]}, "run_times": {"this_property": ["Our DFT code, r²SCAN single point (12 atoms, 4×4×4 k-mesh): 4 s on 4 vCPUs (AMD EPYC 9R45).", "Our DFT code, HSE06 single point with band energies (12 atoms, 45 k-points, bands at 6 k-points): 41 s on 16 vCPUs (AMD EPYC).", "Our DFT code, r²SCAN single point with band energies (12 atoms, 192 k-points, bands at 4 k-points): 10 s on 4 vCPUs (AMD EPYC).", "Our DFT code, r²SCAN DFPT Γ-point phonons, permittivity and Born charges with their ground state (12 atoms, 4×4×4 k-mesh, further k-points of its own for the field's response): 31 s on 4 vCPUs (AMD EPYC 9R45).", "pydefect, finite-size charge corrections, 27 runs: 2 to 5 s each on 4 vCPUs, summing to 78 s.", "Its runs, timed or not, include those on the perfect crystal, and any on an element, but not those behind its hull of competing phases."]}}